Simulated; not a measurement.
{"formula": "RbRhSeS", "space_group": "R3m", "property": "orbital make-up of the electronic states", "method": {"name": "r²SCAN, with Löwdin's projections of the states", "program": "our DFT code", "known_error": "In our tests on 61 crystals, our DFT code and VASP agreed within 0.05 eV on a centre and 1 point on a share nine times in ten, but another choice of orbitals often changes a share by 10 to 60% of itself, and typically moves a centre by 0.1 eV, or by 0.3 for an early metal's d and 0.7 for a metal's p."}, "notes": ["Our DFT code projects the states on free atoms' orbitals, made orthogonal by Löwdin's method, and our own script averages over energy, so counts and shares are approximate.", "A shell's centre is the mean energy of the middle 80% of its filled states, over all its element's atoms, and its marks are the means around their 10% and 90% points. Its count includes its share of the bonds, so a formally empty shell has one too.", "Energies are from the valence-band top, and states are counted down to −12 eV, or −17 for Rb 4p, Se 4p and S 3p. A shell may have gaps between its marks, so its centre is a mean and needn't be a level. Weight in a distant band can pull a mark far out, and the centre too.", "The shares of the highest filled and the lowest empty state are means over any states that are degenerate with them. Those within 0.3 eV can differ, since a flatter band nearby can outweigh that state.", "The rest of the states lies in shells that aren't named, such as most elements' outer s, or in no orbital, as between the atoms. Most metals' empty p shells aren't projected on, so their neighbours' counts and shares take in part of that weight.", "These states are calculated without spin–orbit coupling, which would split Rb 4p and Se 4p.", "The remaining notes are on the crystal's structure and ground state.", "The gap in r²SCAN is typically 20 to 30% too narrow, by our tests."], "values": {"filled_shells": {"Rb 4p": {"electrons_per_atom": 6.0, "centre_eV": -11.75, "lower_mark_eV": -12.5, "upper_mark_eV": -11.5}, "Rh 4d": {"electrons_per_atom": 7.9, "centre_eV": -2.23, "lower_mark_eV": -4.6, "upper_mark_eV": -0.5}, "Se 4p": {"electrons_per_atom": 4.5, "centre_eV": -3.01, "lower_mark_eV": -5.0, "upper_mark_eV": -0.7}, "S 3p": {"electrons_per_atom": 4.7, "centre_eV": -3.08, "lower_mark_eV": -5.0, "upper_mark_eV": -0.6}}, "shares_within_0.3_eV_of_the_valence_band_top_percent": {"Rh 4d": 49, "S 3p": 27, "Se 4p": 20, "the rest": 5}, "shares_within_0.3_eV_of_the_conduction_band_bottom_percent": {"Rh 4d": 45, "Se 4p": 16, "S 3p": 15, "the rest": 24}, "shares_of_the_highest_filled_state_percent": {"Rh 4d": 51, "S 3p": 27, "Se 4p": 20, "the rest": 3}, "shares_of_the_lowest_empty_state_percent": {"Rh 4d": 46, "Se 4p": 13, "S 3p": 12, "the rest": 29}}, "structure": {"cell": {"a": 3.791, "c": 21.77}, "sites": [["Rb", "3a", 0, 0, 0], ["Rh", "3a", 0, 0, 0.491], ["Se", "3a", 0, 0, 0.2138], ["S", "3a", 0, 0, 0.7731]], "relaxed_in": "r²SCAN", "starting_structure": "a calculated one from the Open Quantum Materials Database"}, "ground_state": {"method": "r²SCAN", "program": "our DFT code", "energy_above_hull_meV_per_atom": 7, "magnetic_order": "none"}, "notes_on_the_results": {"notes": ["The highest energy at which Rb 4p holds most of the states is −11.09 eV, and the next band begins 5.35 eV above that."]}, "run_times": {"this_property": ["Our DFT code, r²SCAN single point with density of states (4 atoms, 8×8×8 k-mesh, 17×17×17 k-mesh for the density of states): 62 s on 4 vCPUs (Intel Xeon)."]}}